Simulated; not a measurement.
{"formula": "Pd4Ga3", "space_group": "R-3", "property": "electric field gradients and quadrupole couplings", "method": {"name": "r²SCAN", "program": "our DFT code", "known_error": "In our tests on 74 crystals, 83 quadrupole couplings of various elements lay typically 10% from the measured ones, and within 25% four times in five, though small ones can be far off."}, "notes": ["The gradients are for atoms at rest. Vzz is the tensor's principal value of largest size. A coupling is the size of eQVzz/h, for the isotope's tabulated quadrupole moment Q (Stone, IAEA, INDC(NDS)-0833, 2021). A site's number counts its element's sites in the structure's order."], "caution": "Some of these results are doubtful; see the notes after them.", "values": {"sites": {"Pd1": {"Vzz_1e21_V_per_m2": -9.27, "asymmetry": 0.0, "isotope": "105Pd", "quadrupole_coupling_size_MHz": 148, "highest_NQR_line_MHz": 44.4}, "Pd2": {"Vzz_1e21_V_per_m2": -3.43, "asymmetry": 0.0, "isotope": "105Pd", "quadrupole_coupling_size_MHz": 54.7, "highest_NQR_line_MHz": 16.4}, "Pd3": {"Vzz_1e21_V_per_m2": -5.45, "asymmetry": 0.9, "isotope": "105Pd", "quadrupole_coupling_size_MHz": 86.9, "highest_NQR_line_MHz": 23.3}, "Ga": {"Vzz_1e21_V_per_m2": 5.34, "asymmetry": 0.65, "Vzz_axis": "at 51° to its shortest bond (to Pd)", "isotope": "69Ga", "quadrupole_coupling_size_MHz": 22.1, "highest_NQR_line_MHz": 11.8}}}, "structure": {"cell": {"a": 11.602, "c": 5.359}, "sites": [["Pd", "3a", 0, 0, 0], ["Pd", "3b", 0, 0, 0.5], ["Pd", "18f", 0.0223, 0.2329, 0.3124], ["Ga", "18f", 0.0226, 0.2165, 0.8038]], "relaxed_in": "r²SCAN", "starting_structure": "a calculated one from the Alexandria database"}, "ground_state": {"method": "r²SCAN", "program": "our DFT code", "energy_above_hull_meV_per_atom": 42, "magnetic_order": "none"}, "notes_on_the_results": {"notes": ["By Löwdin's projections, Ga's p orbital along the axis of Vzz holds 0.61 electrons, and the two across it 0.75 each on average. These counts move charge from anions to cations, so they compare only between sites with like neighbours, and to about 0.03 electron. In our tests an imbalance of under 0.2 electron followed the gradient poorly.", "The gradient at Pd1, Pd2 and Pd3 is what is left of large parts that cancel. In our repeats of gradients over 0.3 × 10²¹ V/m² that passed our other checks, our DFT code's and VASP's sizes differed by over a quarter at 3 of 36 sites of Pd and 12 of 55 of Pt.", "At Pd1, Pd2 and Pd3, a coarser mesh of k-points may change the gradient by up to a quarter, or by 0.04 × 10²¹ V/m² where it is small.", "Where the asymmetry is near 1, Vzz's sign and axis say little."]}, "run_times": {"this_property": ["Our DFT code, r²SCAN single point with electric field gradients, 2 runs (14 atoms): 13 s (490 k-points) and 25 s (1,080 k-points) on 16 vCPUs (AMD EPYC).", "Our DFT code, r²SCAN single point (14 atoms, 490 k-points): 19 s on 16 vCPUs (AMD EPYC).", "Together these used 15 vCPU-minutes."]}}